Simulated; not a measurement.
{"formula": "Mo2MnGaN", "space_group": "P4/mmm", "property": "optical response and colour of a metal", "method": {"name": "r²SCAN", "program": "dft", "known_error": "In our tests on 21 metals, its reflectance near 633 nm missed the measured one by 4 percentage points in the median, but by 19 to 28 in copper, TiN and AuAl₂, and in an earlier test by 38 in VN."}, "notes": ["The spectrum is that of independent particles, without local fields or spin–orbit coupling. The free electrons' damping isn't calculated, but taken as 0.1 eV. The transitions between bands are smeared by 0.1 eV, and their lifetimes, which would smooth peaks and dips, are left out.", "A reflectance is a flat surface's at normal incidence, and the colour is that of its mirror reflection in daylight. They and ε are means over polarisations. The film is free-standing and has that mean ε, and the sunlight is AM1.5G. The sphere is far smaller than the wavelength, and a value for a range is a mean over photon energy.", "These are the figures of the magnetic order that is given, and can change much with that order. The plasma energy and colour can be far off if the moments are false.", "The lowest plasmon is taken as the first energy at which ε₁ rises through zero with an ε₂ under 2, or under 5 if that zero is sharp. The strongest peak of energy loss can lie far higher. Over 8 eV ε₁ often grazes zero, so the plasmon can be many eV wide, and another zero could have counted. Its energy hasn't been tested against measurement.", "The remaining notes are on the crystal's structure and ground state.", "r²SCAN can give a metal moments that are too large, or that the real one lacks, and can choose the wrong order."], "structure": {"cell": {"a": 4.133, "c": 3.823}, "sites": [["Mo", "2e", 0, 0.5, 0.5], ["Mn", "1a", 0, 0, 0], ["Ga", "1c", 0.5, 0.5, 0], ["N", "1b", 0, 0, 0.5]], "relaxed_in": "r²SCAN", "starting_structure": "a calculated one from the Alexandria database"}, "values": {"unscreened_plasma_energy_of_free_electrons_eV": 4.63, "least_unscreened_plasma_energy_over_polarisations_eV": 3.9, "polarisation_of_plasmon_and_onset": "across c", "lowest_plasmon_eV": 14.36, "interband_onset_eV": null, "reflectance_percent": {"450 nm": 52, "550 nm": 54, "633 nm": 55, "650 nm": 56}, "permittivity_at_633_nm": {"ε1": -1.2, "ε2": 21}, "interband_ε2": {"0.5 eV": 51, "0.75 eV": 37, "1 eV": 31, "1.25 eV": 38, "1.5 eV": 31, "2 eV": 20, "3 eV": 14, "5 eV": 11}, "plasmonic_quality_−ε1/ε2_at_633_nm": 0.06, "colour_CIELAB": {"L*": 79, "a*": 0, "b*": 2, "C*": 2}, "sunlight_absorbed_by_an_opaque_piece_percent": 40, "daylight_through_a_10_nm_film_percent": 22, "width_of_hyperbolic_range_eV": 0.0, "absorption_of_a_small_sphere_in_water_um2_per_um3": {"400 to 700 nm": 14, "700 to 1350 nm": 4.5}, "mean_interband_ε2_from_800_to_2500_nm": 36}, "ground_state": {"method": "r²SCAN", "program": "dft", "energy_above_hull_meV_per_atom": 128, "magnetic_order": "ferromagnetic"}, "notes_on_the_results": {"notes": ["The free electrons' plasma energy is 4.63 eV (5.0 across c and 3.9 along c). The plasmon is given for light polarised across c, where the crystal conducts best. That polarisation's ε₁ first rises through zero at 1.90 eV, but with an ε₂ of 20 that is too damped to count as a plasmon. The lowest zero that is sharp, or has little loss, is the plasmon at 14.36 eV.", "For light polarised across c, the ε₂ of the transitions between bands is already over 1 at 0.3 eV, the lowest energy that is looked at, so no onset is given. A clear window, in which it stays under 1 just above the plasmon, is looked for only where the plasmon lies under 5 eV.", "At 633 nm, by axis, ε is 0.92 + 19i across c and −5.3 + 23i along c. Depending on the polarisation, it reflects 52% across c and 61% along c, a contrast of 8 points by the unrounded values.", "The absorption of a small sphere of it in water has no strong, clear peak between 0.5 and 5 eV, but rises to 47 μm² per μm³ by 5 eV. The sphere's plasmon needs ε₁ near −3.5 and a small ε₂.", "From 3.59 eV to 4.54 eV, ε₁ is negative for one polarisation and positive for another, and that is the widest of several such stretches. But to count as hyperbolic it has to be larger in size than ε₂ in both, and no such range is 0.05 eV wide. Within that stretch it comes nearest at 4.19 eV, where ε is 2.0 + 12i across c and −2.0 + 12i along c."]}, "run_times": {"this_property": ["r²SCAN single point with independent-particle optics (5 atoms, 1,296 k-points, 324-point k-mesh for the optics, 70 bands, k·p interpolation between the k-points, spin-polarised): 66 s on 4 vCPUs (AMD EPYC)."]}}